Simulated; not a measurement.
{"formula": "MgSiO3", "space_group": "C2/c", "property": "point defect", "of": {"defect": "interstitial Si"}, "method": {"name": "r²SCAN supercell at one k-point, searched from several starting structures in PBEsol, relaxed in VASP, given its energies by single points in our DFT code, corrected for its size, and set against HSE06's band edges", "program": "VASP 6.6.1 for the supercells' structures, with our DFT code for their energies, our DFT code for the band edges and the permittivity, and pydefect 0.10.1 for the correction", "known_error": "This sort of defect wasn't checked systematically, but donors' levels deeper than 0.1 eV were 0.4 eV from measured ones on average, and anion vacancies' 0.6 eV; formation energies were 0.5 eV off for Schottky and Frenkel pairs, nearly all in halides, and a like calculation of neutral oxygen vacancies was 0.8 eV off. All those tests but the oxygen vacancies' had VASP's energies for the supercells, and not our DFT code's. The cells weren't relaxed again in our DFT code, which would usually change the energies only slightly. A capture's relaxation and emission peak are more sensitive to that."}, "notes": ["Charges from +4 to −2 were calculated, in a supercell of 80 atoms whose images lie 9.6 Å apart. There, at one mean-value k-point, away from Γ, VASP relaxed 26 defect structures with PBEsol, and then, with r²SCAN, the best at each charge that the defect held. A relaxation stops, often at its first step in the second functional, once it is predicted to gain under 4 meV more in the first or 8 meV in the second, and that gain is counted. One that runs out of steps may have up to 50 meV left. The size correction (after Kumagai and Oba) uses a static permittivity of 6.1 to 8.3 by axis.", "The remaining notes are on the crystal's structure and ground state.", "A real form can lie above another if it is made at high pressure or temperature. DFT can also misrank two forms, as r²SCAN puts rutile above anatase, and hcp Co above bcc.", "The gap in r²SCAN is typically 20 to 30% too narrow, by our tests."], "values": {"host_band_gap_eV": 6.64, "stable_charges": [4, 3, 2, 0, -1, -2], "transition_levels": [{"charges": "+4/+3", "above_valence_band_eV": 2.39, "below_conduction_band_eV": 4.25}, {"charges": "+3/+2", "above_valence_band_eV": 3.55, "below_conduction_band_eV": 3.08}, {"charges": "+2/0", "above_valence_band_eV": 4.34, "below_conduction_band_eV": 2.3}, {"charges": "0/-1", "above_valence_band_eV": 5.1, "below_conduction_band_eV": 1.54}, {"charges": "-1/-2", "above_valence_band_eV": 6.0, "below_conduction_band_eV": 0.63}], "formation_energy_with_fermi_level_at_valence_band_top_eV": {"+4": -6.83, "+3": -4.44, "+2": -0.89, "+1": 3.78, "0": 7.79, "-1": 12.89, "-2": 18.89}, "formation_energy_with_fermi_level_in_mid_gap_eV": 5.51, "growth_for_these_energies": {"favours_the_defect": "most", "chemical_potentials_from_elements_at_0_K_eV": {"Si": 0.0}, "in_equilibrium_with": ["elemental Si"]}, "opposite_growth": {"chemical_potentials_from_elements_at_0_K_eV": {"Si": -6.86}, "in_equilibrium_with": ["O₂ gas at 1000 K and 1 bar", "solid SiO₂ from the Materials Project"], "adds_to_formation_energy_eV": 6.86}, "unpaired_electrons": {"+4": 0, "+3": 1, "+2": 0, "0": 0, "-1": 1, "-2": 0}, "capture_of_a_carrier": {"charge_before": 2, "captures": "hole", "zero_phonon_line_eV": 3.55, "relaxation_energy_eV": 2.7, "mean_phonon_energy_meV": null, "huang_rhys_factor": null, "classical_barrier_to_nonradiative_capture_eV": null, "emission_peak_if_radiative_eV": null, "emission_width_at_300_K_eV": null}}, "structure": {"cell": {"a": 9.39, "b": 8.818, "c": 4.993, "beta": 102.45}, "sites": [["Mg", "4e", 0, 0.0958, 0.25], ["Mg", "4e", 0, 0.7286, 0.25], ["Si", "8f", 0.2017, 0.4095, 0.2853], ["O", "8f", 0.1211, 0.2656, 0.1322], ["O", "8f", 0.1218, 0.0916, 0.6408], ["O", "8f", 0.1469, 0.4419, 0.5785]], "relaxed_in": "r²SCAN", "starting_structure": "a calculated one from the Materials Project"}, "ground_state": {"method": "r²SCAN", "program": "our DFT code", "energy_above_hull_meV_per_atom": 9, "magnetic_order": "none"}, "notes_on_the_results": {"notes": ["Aligned by the mean electrostatic potential, HSE06's valence-band top lies 0.88 eV below r²SCAN's, and its conduction-band bottom 0.20 eV above r²SCAN's, whose gap is 5.55 eV with the supercell's settings. Unless it is said below, a deep level stays put while those edges move, so its depth changes by that edge's shift.", "The formation energies and levels are from single points in our DFT code with r²SCAN, at the same k-point, on the structures that VASP relaxed: the perfect cell's and the defect's at charges of +4, +3, +2, +1, 0, −1 and −2. The elements' energies are our DFT code's too, as the chemical potentials are. The structures, the spins, the orbitals that decide which states count and the relaxation that follows a capture are VASP's. So are r²SCAN's own gap and band edges above, and the energy by which the perfect crystal traps a carrier, which therefore compares only roughly with the energies here.", "The level (+2/0) takes more than one electron at once (negative U), and there the charge +1 lies 0.33 eV higher.", "At a charge of +2, it has 3 O at 1.67 to 1.94 Å, and one Si atom has moved 1.4 Å away from it. At a charge of +3, with one unpaired electron and 41% of the atoms' spin on one Si, it has 4 O at 1.68 to 1.81 Å, and one Mg atom has moved 1.3 Å away from it. At a charge of +4, it has 4 O at 1.61 to 1.66 Å, and one Mg atom has moved 1.4 Å away from it. At a charge of 0, it has 2 O at 1.62 to 1.88 Å, and one O atom has moved 1.6 Å off its site. At a charge of −1, with one unpaired electron and 53% of the atoms' spin on one Si, it has 1 O at 1.66 Å, and one O atom has moved 2.1 Å off its site.", "These energies put the crystal 2 meV per atom above its competing phases of other formulas, which is within the functional's error, so it is taken as level with them, which narrows the chemical potentials' range or fixes them.", "At a charge of +2 the defect can capture a hole from the valence-band top, which frees 3.55 eV. The atoms then move, and give 2.70 eV to phonons, so the emission peaks at 0.86 eV. Of that relaxation, 0.16 eV is the correction for the cell's size, mostly for the ions' polarisation beyond it. The motion and its forces are only those within the cell. By the forces that set off that motion, the phonons' mean energy is 51 meV, and so the Huang–Rhys factor is 53. That makes the band 0.87 eV wide at half its height in the cold, and 1.00 eV at 300 K. The two states' parabolas cross 0.07 eV up, which is the classical barrier to capture without light. Any error in HSE06's gap passes into these energies. The atoms' path between the two charges isn't known, so the phonons' energy, the Huang–Rhys factor and the barrier can't be trusted. By these energies so much of what the capture frees goes to phonons that it would hardly give light, so its peak and width are only for information. The hole is taken from its band's edge, though by this method it first traps itself in this crystal, by 0.91 eV, which would lower the zero-phonon line by as much. In our tests in GaN, this method's emission peaks were 0.15 to 0.9 eV too low.", "O₂ is taken as no richer than at 1000 K and 1 bar, and all else is at 0 K. With the Fermi level less than 1.71 eV above the valence-band top its energy is below zero, so it would form until it had pushed the Fermi level back.", "The size correction reaches 5.3 eV, so the energy at a charge of +4 and +3 is less sure. Its structure at a charge of −2 isn't described here, and may differ by bonds that are broken or made. Each charge's spin was chosen at a k-point that splits degenerate levels, and in PBEsol unless another came close there, so a higher one may be the true one. Only its likeliest places were calculated, so a lower one may have been missed. Only the nearest neighbours are listed, so longer bonds may be left out. HSE06 often makes so wide a gap too narrow, by a few tenths of an eV or, in the widest, by over 2 eV, so levels may lie further from one edge or both than is given, and one just inside the true gap may be missed. The edges' error also passes into the formation energies of charged states, and of those with a shallow or localised carrier.", "The remaining notes are on the crystal's structure and ground state.", "The crystal lies 9 meV per atom above another structure of this formula, a measured one (COD 1548551) in space group P2_1/c."]}, "run_times": {"this_property": ["Our DFT code, r²SCAN single point, 9 runs: from 9 s (20 atoms, 48 k-points) to 46 s (81 atoms, 1 k-point, spin-polarised, charged cell) on 4 vCPUs, summing to 4.0 min.", "Our DFT code, HSE06 single point with band energies (20 atoms, 36 k-points, bands at 1 k-point): 38 s on 16 vCPUs (AMD EPYC).", "Our DFT code, r²SCAN single point with band energies (20 atoms, 90 k-points, bands at 4 k-points): 12 s on 4 vCPUs (AMD EPYC).", "Our DFT code, r²SCAN DFPT Γ-point phonons, permittivity and Born charges with their ground state (20 atoms, 48 k-points, further k-points of its own for the field's response): 43 s on 16 vCPUs (AMD EPYC).", "pydefect, finite-size charge corrections, 29 runs: 2 to 4 s each on 4 vCPUs (AMD EPYC), summing to 91 s.", "Its runs, timed or not, include those on the perfect crystal, and any on an element, but not those behind its hull of competing phases."]}}